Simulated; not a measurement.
{"formula": "Sr3Ga2HfO8", "space_group": "P-3m1", "property": "band gap under pressure", "method": {"name": "r²SCAN, from cells of slightly less and more volume with the shape and atoms relaxed, at 0 K", "program": "dft", "known_error": "In our tests of r²SCAN on nine mostly stiff crystals without moments, the gap's dE/d ln V was on average 1.0 eV from the measured one and its dE/dP 7 meV per GPa, though a soft crystal's error per GPa can be many times that."}, "notes": ["The slopes leave out spin–orbit coupling, which can change them.", "The remaining notes are on the crystal's structure and ground state.", "The gap in r²SCAN is typically 20 to 30% too narrow, by our tests."], "caution": "Some of these results are doubtful; see the notes after them.", "values": {"gap_slope_with_pressure_meV_per_GPa": 51.3, "gap_slope_with_log_volume_eV": -5.7, "least_direct_gap_slope_with_log_volume_eV": -5.15, "hydrostatic_bulk_modulus_GPa": 111}, "structure": {"cell": {"a": 5.688, "c": 7.153}, "sites": [["Sr", "1a", 0, 0, 0], ["Sr", "2d", "1/3", "2/3", 0.3548], ["Ga", "2d", "1/3", "2/3", 0.7958], ["Hf", "1b", 0, 0, 0.5], ["O", "2d", "1/3", "2/3", 0.0409], ["O", "6i", 0.1667, 0.8333, 0.6732]], "relaxed_in": "r²SCAN", "starting_structure": "a calculated one from the Alexandria database"}, "ground_state": {"method": "r²SCAN", "program": "dft", "energy_above_hull_meV_per_atom": 79, "band_gap_eV": 4.21, "band_gap_with_spin_orbit_eV": 4.21, "magnetic_order": "none"}, "notes_on_the_results": {"notes": ["With 2% less and more volume (steps of 0.02 in ln V), and the shape and atoms relaxed, the pressure changes by +2.31 and −2.13 GPa, which is a bulk modulus of 111 GPa. Each 1% of volume changes a by 0.37% and c by 0.26%.", "The r²SCAN gap changes by +113 meV when squeezed and by −115 meV when stretched, so dE/d ln V is −5.70 eV and dE/dP is 51.3 meV per GPa.", "The least direct gap changes by +101 meV when squeezed and by −105 meV when stretched, so its dE/d ln V is −5.15 eV and its dE/dP is 46.4 meV per GPa.", "Its elastic constants didn't settle whether the structure is mechanically stable, and these results are for it with its symmetry kept."]}, "run_times": {"this_property": ["r²SCAN relaxation in a fixed cell, 5 runs (14 atoms, 243 k-points): from 7 s (1 step) to 16 s (5 steps) on 16 vCPUs (AMD EPYC), summing to 54 s.", "r²SCAN single point with band energies, 3 runs (14 atoms, 4×4×4 k-mesh, bands at 36 k-points): 11 to 13 s each on 4 vCPUs (AMD EPYC), summing to 36 s.", "Together these used 17 vCPU-minutes."]}}